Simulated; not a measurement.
{"formula": "MoMnCo2", "space_group": "P4/mmm", "property": "plasma frequency and Fermi velocity", "method": {"name": "r²SCAN", "program": "The DFT code and BoltzTraP2 26.3.1", "known_error": "In our tests on 28 metals, its plasma frequencies missed the measured ones by 13% in the median and were mostly too high, most of all in the magnets Fe and FeSn, at 1.7 and 2.6 times the measured."}, "notes": ["BoltzTraP2 interpolated the bands from 357 irreducible k-points. The sums over the Fermi surface are at 300 K, without spin–orbit coupling. The plasma frequency is Drude's, unscreened. All electrons are taken to have one mean free path λ, which isn't calculated. Correlations that make electrons heavier are left out.", "These are the figures of the magnetic order that is given, and can change much with that order.", "The remaining notes are on the crystal's structure and ground state.", "r²SCAN puts the magnetic metals Cr, Fe and Co too low in energy beside many of their compounds, so one that has been made can seem unstable, most of all where that element is among its competing phases.", "r²SCAN can give a metal moments that are too large, or that the real one lacks, and can choose the wrong order."], "caution": "The crystal's structure or ground state is in some doubt; see the notes after the results.", "structure": {"cell": {"a": 4.21, "c": 2.881}, "sites": [["Mo", "1a", 0, 0, 0], ["Mn", "1c", 0.5, 0.5, 0], ["Co", "2e", 0, 0.5, 0.5]], "relaxed_in": "r²SCAN", "starting_structure": "a calculated one from the Alexandria database"}, "values": {"plasma_frequency_eV": 4.46, "rms_fermi_velocity_1e5_m_per_s": 3.64, "resistivity_times_mean_free_path_1e-16_ohm_m2": 10.5, "lowest_plasma_frequency_eV": 4.23, "highest_plasma_frequency_eV": 4.88, "resistivity_times_mean_free_path_along_best_axis_1e-16_ohm_m2": 8.45, "resistivity_times_mean_free_path_along_worst_axis_1e-16_ohm_m2": 12.0, "spin_polarisation_of_current_percent": 42}, "ground_state": {"method": "r²SCAN", "program": "dft", "energy_above_hull_meV_per_atom": 116, "magnetic_order": "ferromagnetic"}, "notes_on_the_results": {"notes": ["The plasma frequency is 4.23 eV in the ab plane and 4.88 along c, with a root mean square of 4.46.", "The resistivity times λ is 12.0 × 10⁻¹⁶ Ω m² in the ab plane and 8.45 along c, with a harmonic mean of 10.5.", "The mean plasma frequency is 3.75 eV for the majority spin and 2.40 eV for the minority spin, which add in squares. In these sums the two spins have 0.63 and 0.10 states per eV and atom, with root-mean-square velocities of 3.29 and 5.38 × 10⁵ m/s. With one relaxation time, the current's spin polarisation is 42%, in favour of the majority spin.", "The remaining notes are on the crystal's structure and ground state.", "The crystal's relaxation moved far from the starting structure."]}, "run_times": {"this_property": ["r²SCAN single point with band energies (4 atoms, 3,872 k-points, bands at 150 k-points, spin-polarised): 26 s on 4 vCPUs (AMD EPYC).", "r²SCAN single point with band energies, 2 runs (4 atoms, 3,872 k-points, spin-polarised): 12 s (bands at 357 k-points) and 15 s (bands at 320 k-points) on 16 vCPUs (AMD EPYC).", "BoltzTraP2, band interpolation and Boltzmann transport, 2 runs (4 atoms, 13 bands): 10 s (357 irreducible k-points) and 11 s (150 irreducible k-points) on 4 vCPUs (Intel Xeon).", "Together these used 10 vCPU-minutes."]}}